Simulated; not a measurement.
{"film": "amorphous In–Ga–Zn oxide (In:Ga:Zn = 2:1:1)", "defect": "one Cl in place of an O", "series": "Cl atoms in place of O in amorphous In–Ga–Zn oxide (In:Ga:Zn = 2:1:1), from site to site", "method": "Plane-wave PAW DFT in our DFT code, at the one k-point (¼, ¼, ¼) and at the film's own fixed lattice. r²SCAN found the structures, with the middle of a smooth cutoff at 330 eV in the searches and then at 540 eV. HSE06, DD-PBE0 and HISS are single points at those structures, at 510 eV. DD-PBE0 has 1/ε∞ = 0.267 of exact exchange, by the film's calculated ε∞, and HISS is a double range-separated hybrid. An even number of electrons was relaxed without spin, and then tested for a lower magnetic state in r²SCAN, but not in the hybrids. \"HSE06, relaxed\" is no single point, but has each structure converged again in HSE06. At each charge DFT relaxed starting structures about the site. Where a first round of those gave a form of the wanted sort, with an even number of electrons, a learned potential proposed more. The lowest form of that sort was taken, which needn't be the lowest in the cell. Where hops were searched, it then settled, step by step, into any lower minimum that it reaches with its charge kept, either over less than 0.2 eV or, if that minimum is no hop away, by a way no higher than its lowest hop. The film wasn't annealed about it. At +1 it's the ion Cl⁻ at the chosen O's site, or within 2.5 Å of it. At −1, r²SCAN searched for a form that traps two further electrons on metals, of which one lies within 4.2 Å of that site or of the ion. Where there is none, or the level (+1/−1) lies over the conduction edge, it's a shallow donor as far as this search shows, and any such trap is at most metastable. Its starts had the ion at or beside its site, so that form and level are for an ion that has had no time to diffuse away. Parting into a neutral vacancy and a distant ion is often lower, and is estimated apart, where both were calculated. That adds the vacancy's formation energy to that of the added ion that is its cell's lowest in r²SCAN, with no interaction or barrier. Charge 0 wasn't searched, since all three traps of one electron that we tested gave it to the band in a larger cell. A formation energy has the Fermi level at the same method's conduction edge, counts Cl from ½Cl₂ and O from ½O₂ at rest, and has Kumagai and Oba's correction for a charge's images. A level (q/q′) is the Fermi level at which those charges' lowest forms tie. Unless they say otherwise, levels are counted from the same method's conduction edge in the perfect cell, with its atoms at rest, so a positive one is in the band. The valence edge is that cell's highest filled level, and a level under it means that the holes would rather be in the band. Two charges' forms may lie at different places, and what is calculated from both then includes the energy of that move. The edges are from a 2×2×2 mesh through Γ. Electrons that spread over more than a quarter of the atoms are the band's, and give no value. Atoms' charges and spins, lengths and harmonic wavenumbers are r²SCAN's, the last with all but the defect's own atoms held. A free energy adds the ideal gases, those atoms' modes and an O₂'s spin states, less the chosen O's three modes for each O of the film that those atoms include or replace, and no other change in the film's vibrations or edges. To see whether the glass itself had relaxed, each of r²SCAN's forms was undone and relaxed, which can miss a gain. A form one hop away wasn't, and may include one. It's the end of a hop that was recorded, and others may end lower. In, Ga and Zn count as bonded to O, F or N within 2.65, 2.35 and 2.5 Å, and to Cl within 0.35 more. Two anions are bonded within 2.1 Å, or 2.3 with Cl. A metal's count of O leaves out an added O₂. Its bond to O is broken or made if it passes that length by 0.15 Å on both sides. Coordinates are in Å from the middle of the defect's anions, or from the O that has most of a lone hole, as are a form's distances to the chosen site and to other forms. The film's change leaves out any atom that is added or taken out, with its bonds.", "film's_making": "The film is modelled by 8 cubic, periodic and stoichiometric cells of 171 atoms, with no surface and no hydrogen of their own. A learned potential cooled each from a melt, at 10 K/ps from 1,900 to 700 K, at no pressure. r²SCAN relaxed the cells to zero pressure, though a cube keeps a shear stress of about 1 GPa, and aged them: it put a vacancy (neutral, and +2) or a proton at each O, or a hydride beside each metal atom, relaxed, undid that and relaxed again, and kept any form that was over 0.04 eV lower with no O–O or metal–metal bond. A wider search can still find lower ones. A sputtered or ALD film isn't made so, and its structure may differ.", "known_errors": "At 30 sites of ten such defects in three compositions, r²SCAN's search was repeated with up to twice the starts and other random shakes. Of their 55 forms, 51 kept their energy within 0.05 eV. The other four differed by 0.3 to 0.5 eV (20 to 35% of r²SCAN's mean gap), two each way, so a search can miss a lower form. The two that fell were among the five traps beside F or Cl, so the level (+1/−1) may well be too high, there by 0.15 eV. In cells four times as large, relaxed again in r²SCAN at the lower cutoff and with no new search, 55 formation energies moved by 0.13 eV, and 39 levels by 0.12 (root mean squares; both about 9% of that gap). Those of charged added O, of two holes and of two trapped electrons moved by up to 0.5. At the same structures, 16 r²SCAN levels differed in VASP by 0.04 eV, and 47 formation energies by 0.08 (root mean squares; 3 and 6% of that gap). At 15 sites this defect's formation energy at +1 was higher there, by 0.13 eV (9%) on average, for a reason that we haven't traced. From each method's conduction edge, 27 two-electron levels of added O, and of N, F or Cl in an O's place, lay on average 0.60 eV higher in r²SCAN than in the RPA with G₀W₀'s edge, and 0.42 higher in HSE06 (20 and 14% of G₀W₀'s gap). DD-PBE0's and HISS's differed from the RPA's by 2 and 4% of it (root mean squares).", "lab_check": "No energy or level of this defect in an amorphous film was compared with a measurement, so those and their trends with composition are unchecked. In crystals, the enthalpies of making ZnCl₂, GaCl₃ and InCl₃ from their metals' oxides and Cl₂, with O₂ given off, were compared with measured ones, at 298 K and with r²SCAN's harmonic modes. HSE06's were 0.06 eV off for each Cl (a root mean square; 25% of these small enthalpies), within our bar of 0.2 eV, r²SCAN's 28%, DD-PBE0's 24% and HISS's 9%. HSE06's changes between metals were off by 12% of the measured changes, within our bar of 50%. None has dispersion, which would lower these open crystals, so errors may cancel there. HSE06's gap of amorphous InGaZnO₄ is 21% under measured ones, and DD-PBE0's and HISS's are 8 to 9% over.", "cell": {"atoms": "In36 Ga18 Zn18 O99", "side_Å": 13.19, "film's_density_g/cm³": 6.1}, "site": "cell 5, site 77 (In2Zn2), an O that was chosen at random, apart from its cell's others", "that_O_in_the_perfect_film": {"its_metals_(and_how_many_O_each_has)": "Zn at 1.99 Å (5 O), Zn at 2.02 Å (4 O), In at 2.15 Å (6 O), In at 2.17 Å (6 O)", "Bader_charge_e": -1.3, "electron's_potential_energy_over_the_mean_at_O_eV": -0.05, "atoms_within_3.5_Å_of_it_xyz": "O 0.00 0.00 0.00; Zn 1.38 -1.14 0.86; Zn 0.48 0.66 -1.85; In -0.11 1.40 1.63; In -1.94 -0.66 -0.70; O -1.45 0.72 -2.24; O 1.71 0.24 2.35; O -1.20 2.70 0.27; O 1.55 -2.60 -0.33; O -1.60 0.25 2.67; O 1.46 2.26 -1.63; O 0.20 -2.07 2.51; O 3.26 -0.35 -0.14; O -2.36 -2.28 0.56; O 1.65 -0.47 -2.93; O 1.57 2.88 1.00; O -3.31 0.92 0.05; Zn -1.76 -1.80 2.39"}, "cell's_gap_eV": {"r²SCAN": 1.26, "HSE06": 2.34, "DD-PBE0": 3.2, "HISS": 3.25, "HSE06, relaxed": 2.39}, "calculated_static_permittivity_in_the_correction": 13.8, "charges": [{"charge": "+1", "starting_structures": "35", "it_is": "a chloride ion", "its_anions": [{"atom": "Cl", "its_metals_(and_how_many_O_each_has)": "Zn at 2.48 Å (3 O), In at 2.54 Å (5 O), In at 2.58 Å (5 O), Zn at 2.70 Å (4 O)", "Bader_charge_e": -0.64}], "from_the_chosen_site_Å": 0.45, "film's_change": {"furthest_move": "Zn by 1.14 Å", "move_over_0.5_Å": "2 Zn, 5 O and 1 In", "bonds_broken": "2 In–O and 3 Zn–O", "bonds_made": "1 In–O and 2 Zn–O"}, "atoms_within_3.5_Å_xyz": "Cl 0.00 0.00 0.00; Zn 0.21 1.13 -2.20; In -2.38 -0.40 -0.80; In -0.27 1.77 1.85; Zn 2.21 -0.94 1.24; O 1.73 -2.26 -0.09; O -1.72 1.03 -2.22; O 1.56 0.57 2.50; O -0.09 -1.77 2.67; O 3.23 0.05 -0.24; O 1.20 2.58 -1.55; O -1.42 2.94 0.37; O -1.81 0.61 2.72; O -2.65 -1.93 0.63; O 1.41 -0.12 -3.04; Zn -1.99 -1.48 2.45; In 2.79 2.09 -0.09", "its_own_atoms'_wavenumbers_cm⁻¹": [268, 217, 185], "formation_energy_eV": {"r²SCAN": 1.62, "HSE06": 1.88, "DD-PBE0": 2.24, "HISS": 2.3, "HSE06, relaxed": 1.89}, "of_which_the_images'_correction_in_r²SCAN_eV": 0.07, "to_add_for_a_free_energy_eV": {"against": "1 bar of Cl₂ and 0.2 bar of O₂"}}, {"charge": "−1", "starting_structures": "42, of which 28 shared their charge with a band, or had no bond to hold it", "it_is": "a chloride ion, with two electrons trapped near it", "its_anions": [{"atom": "Cl", "its_metals_(and_how_many_O_each_has)": "Zn at 2.46 Å (3 O), In at 2.51 Å (5 O), Zn at 2.67 Å (4 O), In at 2.68 Å (4 O)", "Bader_charge_e": -0.66}], "trapped_electrons": {"of_the_highest_filled_level": "In with 4 O has 20% (and gains 0.56 e), In with 4 O has 16% (and gains 0.51 e)", "closest_of_those_metals": "In–In at 2.88 Å, against 3.82 in the perfect film"}, "from_the_chosen_site_Å": 0.46, "film's_change": {"furthest_move": "O by 1.29 Å", "move_over_0.5_Å": "10 O, 2 Zn and 2 In", "bonds_broken": "4 In–O and 3 Zn–O", "bonds_made": "5 In–O and 2 Zn–O"}, "atoms_within_3.5_Å_xyz": "Cl 0.00 0.00 0.00; Zn 0.12 1.03 -2.23; In -0.33 1.70 1.82; Zn 2.19 -1.00 1.15; In -1.97 -1.13 -1.43; O 1.69 -2.32 -0.17; O 1.55 0.51 2.45; O -1.84 0.94 -2.20; O -1.59 2.70 0.33; O 1.17 2.47 -1.60; O -0.13 -1.82 2.61; O 3.21 -0.02 -0.33; O -2.57 -1.96 0.46; O -1.90 0.56 2.66; Zn -2.01 -1.51 2.31; In 2.79 2.03 -0.13; O 1.43 -0.06 -3.15", "its_own_atoms'_wavenumbers_cm⁻¹": [264, 224, 169], "trapped_electrons'_Kohn–Sham_level_from_the_conduction_edge_eV": {"r²SCAN": -0.28, "HSE06": -0.84, "DD-PBE0": -1.61, "HISS": -1.33, "HSE06, relaxed": -0.95}, "formation_energy_eV": {"r²SCAN": 2.75, "HSE06": 2.62, "DD-PBE0": 2.26, "HISS": 2.51, "HSE06, relaxed": 2.58}, "of_which_the_images'_correction_in_r²SCAN_eV": 0.09, "to_add_for_a_free_energy_eV": {"against": "1 bar of Cl₂ and 0.2 bar of O₂"}}], "between_the_charges'_forms_in_r²SCAN_Å": {"+1 and −1": 0.1}, "levels_from_the_conduction_edge_eV": {"(+1/−1)": {"r²SCAN": 0.56, "HSE06": 0.37, "DD-PBE0": 0.01, "HISS": 0.1, "HSE06, relaxed": 0.34}}, "stablest_of_these_charges_at_the_conduction_edge,_before_any_hop": {"r²SCAN": "+1", "HSE06": "+1", "DD-PBE0": "+1", "HISS": "+1", "HSE06, relaxed": "+1"}, "those_methods_agree_on_it": true, "formation_energy_of_this_site's_bare_vacancy,_before_any_settling_elsewhere,_by_charge_eV": {"+2": {"r²SCAN": 4.24, "HSE06": 4.49, "DD-PBE0": 5.28, "HISS": 5.64, "HSE06, relaxed": 4.52}, "0": {"r²SCAN": 4.13, "HSE06": 3.9, "DD-PBE0": 3.95, "HISS": 4.33, "HSE06, relaxed": 3.89}}, "energy_of_filling_it_from_½Cl₂,_with_electrons_at_the_conduction_edge_eV": {"from charge 0 to +1": {"r²SCAN": -2.51, "HSE06": -2.02, "DD-PBE0": -1.71, "HISS": -2.04, "HSE06, relaxed": -2.0}, "from charge +2 to +1": {"r²SCAN": -2.62, "HSE06": -2.61, "DD-PBE0": -3.04, "HISS": -3.34, "HSE06, relaxed": -2.62}}, "if_it_parts_into_that_vacancy_and_a_distant_ion": {"added_ions_compared_in_this_cell": 1, "formation_energy_of_the_lowest_at_−1_eV": {"r²SCAN": -1.8, "HSE06": -1.62, "DD-PBE0": -2.0, "HISS": -2.03, "HSE06, relaxed": -1.65}, "its_sum_with_the_neutral_vacancy's_eV": {"r²SCAN": 2.34, "HSE06": 2.28, "DD-PBE0": 1.94, "HISS": 2.3, "HSE06, relaxed": 2.24}, "that_sum_over_the_searched_form_at_−1_eV": {"r²SCAN": -0.41, "HSE06": -0.35, "DD-PBE0": -0.32, "HISS": -0.2, "HSE06, relaxed": -0.34}, "level_(+1/−1)_with_that_sum,_from_the_conduction_edge_eV": {"r²SCAN": 0.36, "HSE06": 0.2, "DD-PBE0": -0.15, "HISS": 0.0, "HSE06, relaxed": 0.17}}, "notes": ["At charge −1, in r²SCAN, the highest filled level lies over the conduction edge or within 0.3 eV of it, so in a larger cell the band may take its electrons.", "At charge −1, the film doesn't go back once the defect is undone, but in r²SCAN stays 0.15 eV over where it began.", "In r²SCAN, HSE06, DD-PBE0, HISS and relaxed HSE06 it's a shallow donor here, unless the ion can leave its site behind, and this form at −1 is at most metastable."], "note_on_the_runs": "A run of rough relaxations has up to four, with the time of all and the steps of the longest.", "run_times": ["rough r²SCAN relaxations of a search, in our DFT code, 38 runs (171 atoms): 90 to 2,603 s each on 4 vCPUs (AMD EPYC, Intel Xeon).", "relaxations with a learned potential, and not DFT (171 atoms): 6 s on one shared H100.", "r²SCAN relaxation and single point, in our DFT code, 4 runs (171 atoms): 189 to 341 s each on 8 vCPUs (AMD EPYC, Intel Xeon).", "single points in HSE06, DD-PBE0, HISS, with the search for lower states, in our DFT code, 3 runs (171 atoms): 45 to 66 s each on one H100.", "HSE06 relaxation and single point, in our DFT code, 2 runs (171 atoms): 24 to 45 s each on one H100.", "r²SCAN force constants by finite differences, in our DFT code, 3 runs (171 atoms): 201 to 364 s each on 8 vCPUs (AMD EPYC, Intel Xeon).", "the molecule Cl₂ in each method, with its modes, in our DFT code (2 atoms): 168 s on 8 vCPUs (AMD EPYC).", "the molecule O₂ in each method, in our DFT code (2 atoms): 291 s on 8 vCPUs (AMD EPYC).", "rough r²SCAN relaxations of a search, in our DFT code (171 atoms): 49 s on 8 vCPUs (AMD EPYC).", "HSE06 relaxation and single point, in our DFT code (171 atoms): 23 s on one H200.", "single points in r²SCAN, HSE06, DD-PBE0, HISS, with the search for lower states, in our DFT code (171 atoms): 144 s on one H200.", "single points in HSE06, with the search for lower states, in our DFT code (171 atoms): 37 s on one H200."]}